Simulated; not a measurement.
{"formula": "MgTi2Se4", "space_group": "C2/m", "property": "orbital make-up of the electronic states", "method": {"name": "r²SCAN, with Löwdin's projections of the states", "program": "our DFT code", "known_error": "In our tests on 61 crystals, our DFT code and VASP agreed within 0.05 eV on a centre and 1 point on a share nine times in ten, but another choice of orbitals often changes a share by 10 to 60% of itself, and typically moves a centre by 0.1 eV, or by 0.3 for an early metal's d and 0.7 for a metal's p."}, "notes": ["Our DFT code projects the states on free atoms' orbitals, made orthogonal by Löwdin's method, and our own script averages over energy, so counts and shares are approximate.", "A shell's centre is the mean energy of the middle 80% of its filled states, over all its element's atoms, and its marks are the means around their 10% and 90% points. Its count includes its share of the bonds, so a formally empty shell has one too.", "Energies are from the Fermi level, and states are counted down to −17 eV. A shell may have gaps between its marks, so its centre is a mean and needn't be a level. Weight in a distant band can pull a mark far out, and the centre too.", "Densities of states are of both spins, and are converged to about 5%, except beside narrow peaks and in dips. Those at the Fermi level are averaged over about 0.1 eV, so beside a steep edge they take in its tail.", "The rest of the states lies in shells that aren't named, such as most elements' outer s, or in no orbital, as between the atoms. Most metals' empty p shells aren't projected on, so their neighbours' counts and shares take in part of that weight.", "These states are calculated without spin–orbit coupling, which would split Se 4p.", "The remaining notes are on the crystal's structure and ground state.", "Without a U, r²SCAN can turn an insulating sulfide or selenide with moments into a metal, as r²SCAN did GaV₄S₈ in our tests, though most such metals had no gap in HSE06 either.", "r²SCAN can give a metal moments that are too large, or that the real one lacks, and can choose the wrong order."], "structure": {"cell": {"a": 13.949, "b": 3.668, "c": 6.39, "beta": 115.27}, "sites": [["Mg", "2a", 0, 0, 0], ["Ti", "4i", 0.2563, 0, 0.294], ["Se", "4i", 0.1193, 0, 0.4615], ["Se", "4i", 0.3596, 0, 0.0169]], "relaxed_in": "r²SCAN", "starting_structure": "a calculated one from the Alexandria database"}, "values": {"filled_shells": {"Ti 3d": {"electrons_per_atom": 2.7, "centre_eV": -2.45, "lower_mark_eV": -6.6, "upper_mark_eV": -0.2}, "Se 4p": {"electrons_per_atom": 4.8, "centre_eV": -3.49, "lower_mark_eV": -5.3, "upper_mark_eV": -1.9}}, "states_at_the_fermi_level_per_eV_per_atom": 0.24, "mean_states_per_eV_per_atom_in_ranges_from_the_fermi_level": {"−1.5 to 0 eV": 0.26, "−0.3 to 0 eV": 0.38, "0 to 0.3 eV": 0.17, "0 to 1.5 eV": 0.64}, "shares_at_the_fermi_level_percent": {"Ti 3d": 82, "Se 4p": 15, "the rest": 3}, "states_at_the_fermi_level_per_eV_per_atom_of_its_element": {"Ti 3d": 0.7, "Se 4p": 0.063}}, "ground_state": {"method": "r²SCAN", "program": "our DFT code", "energy_above_hull_meV_per_atom": 12, "magnetic_order": "ferromagnetic"}, "notes_on_the_results": {"notes": ["Within 1.5 eV of the Fermi level the density of states, per eV and atom and averaged over about 0.1 eV, is highest (1.16) at +0.95 eV. It stays above half of that from +0.68 to +1.43 eV. Within 1.5 eV of the Fermi level it is lowest (0.043) at −0.90 eV."]}, "run_times": {"this_property": ["Our DFT code, r²SCAN single point with density of states (7 atoms, 600 k-points, 4,332-point k-mesh for the density of states, spin-polarised): 77 s on 16 vCPUs (AMD EPYC)."]}}